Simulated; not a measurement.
{"formula": "SrNi2Cu", "space_group": "R-3m", "property": "relaxed structure and formation energy", "method": {"name": "r²SCAN", "program": "dft", "known_error": "On magnetic metals in our tests, it missed measured formation enthalpies by 0.08 eV per atom and volumes by 2% on average. Its competing phases and elements may have used any of our builds. Put on one zero, their energies agreed within 0.13 meV per atom in nine of ten, but about one magnetic run in fifty ended in another state."}, "notes": ["A learned potential took the relaxation's first steps, and DFT finished it. No distortion of lower symmetry was looked for, except any that an order of spins or orbitals brings, so the crystal may be unstable against one.", "The hull is built from a list of measured and predicted phases of these elements, in the same method. Most of those were relaxed by a learned potential and then loosely by DFT, which in a few left the potential's cell as it was.", "In our tests the cohesive energies of 22 transition metals missed by 0.4 eV per atom on average, and a compound carries its elements' errors in proportion.", "The states at the Fermi level are averaged over about 0.1 eV.", "The formation energy is relative to fcc Sr (ferromagnetic in r²SCAN, unlike the real metal; the moments lower that metal by about 8 meV per Sr atom), ferromagnetic fcc Ni and fcc Cu."], "caution": "Some of these results are doubtful; see the notes after them.", "values": {"formation_energy_eV_per_atom": -0.017, "energy_above_hull_meV_per_atom": 25, "cohesive_energy_eV_per_atom": 3.77, "band_gap_eV": 0.0, "states_at_fermi_level_per_eV_per_atom": 0.73, "unenhanced_sommerfeld_coefficient_mJ_per_K2_per_mol_of_atoms": 1.71, "density_g_per_cm3": 6.0, "volume_Å3_per_atom": 18.57, "magnetic_order": "ferromagnetic", "kind_of_order_is_decided_in_this_method": false, "net_moment_μB_per_formula_unit": 0.3, "dimensions_of_bonding": 3, "is_polar": false, "nearest_neighbours_Å": {"Ni–Cu": 2.38, "Sr–Ni": 2.79}, "neighbours": {"Sr": "8 Ni (2 at 2.79 and 6 at 3.31 Å, the nearest two 180° apart) and 6 Cu at 3.48 Å", "Ni": "3 Cu at 2.38 Å, 3 Ni at 2.42 Å and 4 Sr (1 at 2.79 and 3 at 3.31 Å)", "Cu": "6 Ni at 2.38 Å and 6 Sr at 3.48 Å [distorted icosahedron]"}, "lowest_mixture_of_other_formulas": [{"formula": "Sr2Ni3", "space_group": "P-3m1", "share_of_atoms": 0.573, "formation_energy_eV_per_atom": -0.048, "structure_is_from": "OQMD"}, {"formula": "SrNiCu12", "space_group": "Fm-3c", "share_of_atoms": 0.292, "formation_energy_eV_per_atom": -0.049, "structure_is_by_analogy": true}, {"formula": "Ni", "share_of_atoms": 0.135}], "energy_above_that_mixture_meV_per_atom": 25}, "structure": {"cell": {"a": 4.101, "c": 15.304}, "sites": [["Sr", "3a", 0, 0, 0], ["Ni", "6c", 0, 0, 0.1823], ["Cu", "3b", 0, 0, 0.5]], "relaxed_in": "r²SCAN", "before_relaxation": {"source": "a calculated one from the Alexandria database", "space_group": "R-3m", "cell": {"a": 4.154, "c": 15.328}, "sites": [["Sr", "3a", 0, 0, 0], ["Ni", "6c", 0, 0, 0.1838], ["Cu", "3b", 0, 0, 0.5]]}}, "notes_on_the_results": {"notes": ["Another structure of this formula, one from Alexandria in space group R3m, lies 10 meV per atom below the crystal. That structure has a formation energy of −0.027 eV per atom and 18.4 Å³ per atom, and is listed with 4 atoms in its primitive cell. On its own mesh of k-points, that structure's gap is zero in r²SCAN.", "The magnetic order is undecided, since the lowest states are too close to rank with confidence. DFT often gives a metal weak moments that the real one lacks, so this one's may not be real."]}, "run_times": {"relaxation_and_ground_state": ["The learned potential PET-OMat, first guess at the structure, which DFT may not use (4 atoms): 9 s on 4 vCPUs (Intel Xeon).", "r²SCAN single point, 9 runs: from 6 s (4 atoms, 675 k-points, light settings) to 38 s (8 atoms, 392 k-points, spin-polarised, light settings) on 4 vCPUs (Intel Xeon), summing to 2.6 min.", "r²SCAN single point, 5 runs (8 atoms, spin-polarised): from 9 s (350 k-points, light settings) to 34 s (392 k-points, light settings) on 16 vCPUs, summing to 1.8 min.", "r²SCAN relaxation, 4 runs (4 atoms): from 6 s (675 k-points, spin-polarised, 4 steps) to 40 s (3,584 k-points, spin-polarised, 4 steps) on 16 vCPUs, summing to 89 s.", "r²SCAN single point with band energies (4 atoms, 4,000 k-points, bands at 317 k-points, spin-polarised): 14 s on 16 vCPUs (AMD EPYC).", "Together these used 67 vCPU-minutes."]}}